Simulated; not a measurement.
{"formula": "K2AgRhBr6", "space_group": "P-3m1", "property": "spin–orbit splittings at the band edges", "method": {"name": "r²SCAN with spin–orbit coupling", "program": "dft", "known_error": "In our tests on 11 semiconductors with no atom heavier than tellurium, r²SCAN's split-off energies were typically 5% under the measured ones (in Carrier and Wei, arXiv:cond-mat/0403409), while its gaps are usually too narrow, and its spin splittings have had only one test against measurement (Sakano et al., arXiv:1205.3005)."}, "notes": ["The bands, and so the gap, were made self-consistent with spin–orbit coupling, with no atom moved.", "The crystal has an inversion, which with time reversal keeps every level twofold, so no band's spins are split.", "The remaining notes are on the crystal's structure and ground state.", "r²SCAN+rVV10 puts Cu's and Ag's filled d levels too high, so such a compound's gap is typically 1 to 2 eV too narrow, and can close."], "structure": {"cell": {"a": 7.201, "c": 6.762}, "sites": [["K", "2d", "1/3", "2/3", 0.314], ["Ag", "1a", 0, 0, 0], ["Rh", "1b", 0, 0, 0.5], ["Br", "6i", 0.1645, 0.8355, 0.713]], "relaxed_in": "r²SCAN+rVV10", "starting_structure": "a calculated one, made by putting other elements into a structure from the Materials Project or the Crystallography Open Database and relaxing it with the learned potential PET-OMat"}, "values": {"r²SCAN_gap_without_the_coupling_eV": 1.27, "r²SCAN_gap_with_the_coupling_eV": 1.26, "valence_top_at": "M", "conduction_bottom_at": "L", "valence_spin_splitting_meV": 0, "valence_spin_splitting_coefficient_α_eV_Å": 0, "conduction_spin_splitting_meV": 0, "conduction_spin_splitting_coefficient_α_eV_Å": 0}, "ground_state": {"method": "r²SCAN+rVV10", "program": "dft", "energy_above_hull_meV_per_atom": 33, "magnetic_order": "none"}, "notes_on_the_results": {"notes": ["Without the coupling, neither edge is a threefold level that lies clear of the other bands, so no split-off energy is given."]}, "run_times": {"this_property": ["r²SCAN single point, 2 runs (10 atoms): 11 s (48 k-points) and 16 s (150 k-points) on 4 vCPUs (Intel Xeon).", "r²SCAN single point with band energies, 3 runs (10 atoms, 48 k-points): from 14 s (bands at 11 k-points) to 21 s (bands at 41 k-points) on 4 vCPUs (Intel Xeon), summing to 51 s.", "r²SCAN+SOC single point with band energies (10 atoms, 48 k-points, with a search for the band edges over many further k-points): 11 s on 16 vCPUs (Intel Xeon).", "Together these used 8.1 vCPU-minutes."]}}